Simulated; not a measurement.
{"formula": "LiEu4(CN2)3I3", "space_group": "P6_3/mmc", "property": "surface energy and band edges", "of": {"face": "(1 1 -2 1)", "terminations": ["N, with I at 0.13 Å, Eu at 0.26 Å, N at 0.63 Å, LiC2 (out of LiC3) at 0.73 Å, N at 0.83 Å, Eu at 1.19 Å, I at 1.33 Å, N at 1.46 Å and Eu2I at 1.78 Å beneath it as cut", "N, with C (out of LiC3) at 0.93 Å and N at 1.86 Å beneath it as cut"]}, "method": {"name": "r²SCAN on a slab, with HSE06 for the band edges that are marked so", "program": "our DFT code", "known_error": "Magnets with a gap are untested, and on ten faces of other crystals ionisation energies were on average 0.8 eV too low in r²SCAN and 0.4 eV off in HSE06, and up to 1.7 and 1.1 too low."}, "notes": ["The slab was started in the crystal's magnetic order, and no other was tried at the face.", "The band edges given are the crystal's own.", "The surface stress is rough: in our test on one face of a metal, it went from 0.8 to 1.9 N/m with the mesh and the thickness.", "The moments are sizes, for each element's outermost atoms, however deep those lie. Each is within a sphere whose radius is about 0.4 of its atom's shortest bond, so a change in that bond at the face changes the value by that alone.", "The cut isn't flat, but goes round some atoms.", "The slab's two sides differ, so its energy and stress are their means, and any pair of numbers is in the order of the terminations.", "The slab's atoms weren't shaken in DFT, so any distortion that orders the orbitals at the face may have been missed. In our tests with a U on six faces whose ions have a choice of orbitals, shaking lowered two surface energies, by 12 and 23%.", "The slab is bare and stoichiometric. A learned potential (PET-OMat) chose its cut and starting positions, from which r²SCAN relaxed it, with its middle held. A reconstruction may have been missed.", "The remaining notes are on the crystal's structure and ground state.", "r²SCAN can make the volume of a compound of divalent Eu 5% too small.", "r²SCAN puts europium's filled 4f states too high, so the real gap may be much wider than r²SCAN's.", "The ground state's band edges weren't searched for again with spin–orbit coupling, so its gap with that may be too wide. The ground state's two gaps alone don't show whether spin–orbit coupling has inverted the bands.", "With spin–orbit coupling a gap in r²SCAN is usually too narrow, unless the bands are inverted, so it needn't be nearer the real one than the gap without.", "r²SCAN can choose the wrong magnetic order, or give one to a crystal that really has none."], "caution": "Some of these results are doubtful; see the notes after them.", "structure": {"cell": {"a": 10.698, "c": 6.769}, "sites": [["Li", "2a", 0, 0, 0], ["Eu", "2c", "1/3", "2/3", 0.25], ["Eu", "6h", 0.7868, 0.5736, 0.25], ["C", "6g", 0.5, 0, 0], ["N", "12k", 0.4342, 0.8684, 0.5241], ["I", "6h", 0.1309, 0.2618, 0.25]], "relaxed_in": "r²SCAN", "starting_structure": "a measured one from the Crystallography Open Database", "slab": {"atoms": 170, "thickness_A": 21.0, "surface_cell": {"a": 12.66, "b": 12.66, "gamma": 94.1}}}, "values": {"mean_surface_energy_J_per_m2": 0.58, "ionisation_energy_eV": [2.75, 2.87], "electron_affinity_eV": [2.28, 2.4], "ionisation_energy_hse06_eV": [3.56, 4.44], "electron_affinity_hse06_eV": [1.34, 2.21], "work_function_eV": [2.92, 3.04], "mean_tensile_surface_stress_averaged_over_directions_N_per_m": 0.0, "outer_atoms_move_out_from_slab_middle_A": [{"N": -0.3}, {"N": -0.37}], "moment_within_spheres_of_topmost_atoms_μB": [{"Eu": 6.71}, {"Eu": 6.69}], "their_moment_within_spheres_in_the_crystal_μB": [{"Eu": 6.77}, {"Eu": 6.76}]}, "ground_state": {"method": "r²SCAN", "program": "our DFT code", "energy_above_hull_meV_per_atom": 0, "magnetic_order": "ferromagnetic"}, "notes_on_the_results": {"notes": ["Those differ slightly, which adds to the error of any difference between the runs, and can by itself fail a check.", "Relaxing moves N atoms by up to 2.2 Å, so the values are of a face that has rearranged, and may no longer end as it was cut.", "The slab has next to no gap. That may be because its faces have states of their own or charge passes between them, but also because its d or f electrons have filled other orbitals than in the crystal, so all its values are doubtful.", "In the slab's middle the Fermi level lies 0.2 eV under the crystal's gap. In a thick crystal, charge would pass between the face and the inside and bend the bands, so the ionisation energy and the affinity may be too low by about as much.", "The band edges in HSE06 rest on its gap for the crystal, of 2.23 eV. With divalent europium this gap depends on the code: VASP's is usually about 0.3 eV narrower than our DFT code's.", "HSE06 was run on a mesh that is coarse for a slab with no gap, so its band edges are less sure.", "HSE06 changes the step in potential across the face by 0.6 eV, far more than usual, so its band edges are less sure.", "The cut breaks 8.1 Eu–N (2.57 to 2.63 Å), 7.5 Eu–I (3.45 to 3.71 Å) and 1.9 Li–I (2.96 Å) bonds per nm², besides 1.9 Eu–I (3.75 Å) contacts, for the two new faces together.", "The values leave out spin–orbit coupling, which takes the crystal's gap from 0.47 to 0.27 eV, and can move both band edges. If it inverts the bands, the real face may have states that cross the gap.", "Another cut of this face gives 0.58 J/m², as the mean of its two sides."]}, "run_times": {"this_property": ["The learned potential PET-OMat, first guess at the structure, which DFT may not use (34 atoms): 7 s on 4 vCPUs (AMD EPYC).", "The learned potential PET-OMat, screening and relaxations of candidate slabs, 7 runs: from 13 s (at most 96 atoms) to 11 min (at most 200 atoms, 7 faces) on 16 vCPUs, summing to 28 min.", "Our DFT code, r²SCAN single point, 20 runs (spin-polarised): from 33 s (34 atoms, 81 k-points) to 14 min (68 atoms, 48 k-points, cell with vacuum) on 16 vCPUs, summing to 1.8 h.", "Our DFT code, r²SCAN single point, 9 runs (spin-polarised, cell with vacuum): from 12 min (102 atoms, 25 k-points) to 44 min (170 atoms, 25 k-points) on 32 vCPUs, summing to 3.8 h.", "Our DFT code, r²SCAN single point, with its SCF unconverged (102 atoms, 15 k-points, spin-polarised, cell with vacuum): 2.1 h on 16 vCPUs (AMD EPYC).", "Our DFT code, r²SCAN single point (102 atoms, 15 k-points, spin-polarised, cell with vacuum): 6.8 h on 32 vCPUs (Intel Xeon).", "Our DFT code, r²SCAN relaxation in a fixed cell, 7 runs (spin-polarised, cell with vacuum): from 3.5 min (68 atoms, 12 k-points, 6 steps) to 14 min (102 atoms, 9 k-points, 5 steps) on 16 vCPUs, summing to 64 min.", "Our DFT code, r²SCAN relaxation in a fixed cell, 4 runs (spin-polarised, cell with vacuum): from 7.5 min (204 atoms, 4 k-points, 7 steps) to 37 min (170 atoms, 9 k-points, 6 steps) on 32 vCPUs, summing to 75 min.", "Our DFT code, r²SCAN single point with band energies, 2 runs (spin-polarised): 28 s (34 atoms, 45 k-points, bands at 1 k-point) and 9.6 min (102 atoms, 48 k-points, bands at 14 k-points, cell with vacuum) on 16 vCPUs (AMD EPYC).", "Our DFT code, r²SCAN single point with band energies (34 atoms, 12 k-points, bands at 1 k-point, spin-polarised): 32 s on 4 vCPUs (Intel Xeon).", "Our DFT code, r²SCAN single point with band energies, 2 runs (spin-polarised, cell with vacuum): 28 min (204 atoms, 6 k-points, bands at 9 k-points) and 77 min (170 atoms, 25 k-points, bands at 14 k-points) on 32 vCPUs.", "Our DFT code, HSE06 single point, 2 runs (spin-polarised): 51 s (34 atoms, 12 k-points) and 10 min (68 atoms, 6 k-points, cell with vacuum) on 16 vCPUs (AMD EPYC).", "Our DFT code, HSE06 single point (102 atoms, 4 k-points, spin-polarised, cell with vacuum): 21 min on 32 vCPUs (Intel Xeon).", "Our DFT code, HSE06 single point, with its SCF unconverged, 2 runs (102 atoms, 4 k-points, spin-polarised, cell with vacuum): 2.1 to 3.8 h each on 32 vCPUs.", "Together these used 731 vCPU-hours.", "These runs were for 6 cuts of its faces together."]}}